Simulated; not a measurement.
{"formula": "AcAgOSe", "space_group": "P4/nmm", "property": "orbital make-up of the electronic states", "method": {"name": "r²SCAN, with Löwdin's projections of the states", "program": "our DFT code", "known_error": "In our tests on 61 crystals, our DFT code and VASP agreed within 0.05 eV on a centre and 1 point on a share nine times in ten, but another choice of orbitals often changes a share by 10 to 60% of itself, and typically moves a centre by 0.1 eV, or by 0.3 for an early metal's d and 0.7 for a metal's p."}, "notes": ["Our DFT code projects the states on free atoms' orbitals, made orthogonal by Löwdin's method, and our own script averages over energy, so counts and shares are approximate.", "A shell's centre is the mean energy of the middle 80% of its filled states, over all its element's atoms, and its marks are the means around their 10% and 90% points. Its count includes its share of the bonds, so a formally empty shell has one too.", "What a shell has below the lowest energy that is counted, as in the 2s bands of N, O and F, is left out, so its count can be short.", "Energies are from the valence-band top, and states are counted down to −12 eV. A shell may have gaps between its marks, so its centre is a mean and needn't be a level. Weight in a distant band can pull a mark far out, and the centre too.", "The shares of the highest filled and the lowest empty state are means over any states that are degenerate with them. Those within 0.3 eV can differ, since a flatter band nearby can outweigh that state.", "The d shell of Ac is wide enough to take in part of the neighbours' states, so its weight in the filled states can be too high.", "The f shell of Ac is empty in the free atom, so its count is mixed in from other states, and its weight in the filled states depends much on the projection.", "These states are calculated without spin–orbit coupling, which would split Se 4p.", "The remaining notes are on the crystal's structure and ground state.", "r²SCAN puts Cu's and Ag's filled d levels too high, so such a compound's gap is typically 0.6 to 1.1 eV too narrow, and can close.", "With spin–orbit coupling a gap in r²SCAN is usually too narrow, so it needn't be nearer the real one than the gap without."], "caution": "Some of these results are doubtful; see the notes after them.", "values": {"filled_shells": {"Ag 4d": {"electrons_per_atom": 9.8, "centre_eV": -3.66, "lower_mark_eV": -4.7, "upper_mark_eV": -1.9}, "Ac 6d": {"electrons_per_atom": 1.2, "centre_eV": -3.0, "lower_mark_eV": -4.2, "upper_mark_eV": -1.5}, "Ac 5f": {"electrons_per_atom": 0.4, "centre_eV": -2.39, "lower_mark_eV": -3.9, "upper_mark_eV": -0.9}, "O 2p": {"electrons_per_atom": 4.6, "centre_eV": -2.68, "lower_mark_eV": -3.4, "upper_mark_eV": -1.8}, "Se 4p": {"electrons_per_atom": 4.7, "centre_eV": -2.35, "lower_mark_eV": -4.6, "upper_mark_eV": -0.6}}, "shares_within_0.3_eV_of_the_valence_band_top_percent": {"Se 4p": 68, "Ag 4d": 19, "O 2p": 5, "Ac 6d": 2, "Ac 5f": 2, "the rest": 3}, "shares_within_0.3_eV_of_the_conduction_band_bottom_percent": {"Se 4p": 23, "Ac 6d": 3, "O 2p": 2, "Ac 5f": 1, "the rest": 71}, "shares_of_the_highest_filled_state_percent": {"Se 4p": 70, "Ag 4d": 18, "O 2p": 8, "Ac 6d": 2, "Ac 5f": 1, "the rest": 2}, "shares_of_the_lowest_empty_state_percent": {"Se 4p": 19, "Ac 6d": 2, "Ac 5f": 1, "the rest": 78}}, "structure": {"origin_choice": 2, "cell": {"a": 4.242, "c": 9.51}, "sites": [["Ag", "2a", 0.75, 0.25, 0], ["Ac", "2c", 0.25, 0.25, 0.3657], ["O", "2b", 0.75, 0.25, 0.5], ["Se", "2c", 0.25, 0.25, 0.8123]], "relaxed_in": "r²SCAN", "starting_structure": "a calculated one from the Alexandria database"}, "ground_state": {"method": "r²SCAN", "program": "our DFT code", "energy_above_hull_meV_per_atom": 0, "magnetic_order": "none"}, "notes_on_the_results": {"notes": ["The rest of the states lies in shells that aren't named, such as most elements' outer s, or in no orbital, as between the atoms. At the conduction-band bottom it is so large that the named shells are a poor description. Most metals' empty p shells aren't projected on, so their neighbours' counts and shares take in part of that weight."]}, "run_times": {"this_property": ["Our DFT code, r²SCAN single point with density of states (8 atoms, 108 k-points, 1,014-point k-mesh for the density of states): 12 s on 16 vCPUs (Intel Xeon)."]}}